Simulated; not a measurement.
{"capacitor": "A film of wurtzite Al₀.₈₆B₀.₁₄N (0001), 8 cation planes thick, at the polar bulk's lattice, between N-ended MoN(0001) electrodes", "model": "It's a periodic stack at 0 K, which starts as one domain with abrupt, coherent interfaces, though the search may move their outermost anions. One slab of the electrode joins the film's top to the next image's bottom, which shorts the capacitor. The cell's area is 55.8 Å², each plane has 7 of the film's cations, and the electrodes are strained onto it. The alloy is one ordered arrangement, with the same composition in every layer, and its rarer cations in zigzag chains of neighbours across the film, so its gap can differ from a random alloy's. Unless a change is named, the film starts stoichiometric, in whole bilayers. Polarisation is counted from the flat, layered form's, so it points to the metal-polar face.", "method": "Plane-wave PAW DFT in VASP 6.6.1 at 520 eV, with 4 irreducible k-points, Gaussian smearing of 0.15 eV and no spin. For each face the learned potential PET-MAD proposed structures, from a basin-hopping search of the registry and the outermost atoms' places, at one orientation of the electrode. Where it found several low ones, they were ranked by three DFT steps each, in a film of 6 cation planes whose middle was held as in the bulk. The whole stack's atoms and its third cell vector were then relaxed in r²SCAN+rVV10, with PET-MAD proposing the steps. Every other method is a single point on that structure. A barrier is the distance from the Fermi level to the film's band edge, extrapolated to its outermost cations along the straight line of the electrostatic potential at its middle's atoms, whose slope is the field. In a polar (001) fluorite that line is fitted with a tail from each face, which falls to 31% a plane, so its field is the one that the middle would have without the faces' distortions. r²SCAN+rVV10's edges are those of a crystal that repeats the film's middle, on a Γ-centred mesh and without spin–orbit coupling. Each other method's edges are those, moved by its difference from r²SCAN+rVV10 in the bulk. r²SCAN+rVV10, PBEsol, LDA and RPBE, whose gaps are too small, are each self-consistent in the whole stack, as is TASK, whose gap is wider. The values with HSE06's edges keep r²SCAN+rVV10's potential and Fermi level in the stack. The polarisation is the Berry phase of the crystal that repeats the middle, and the displacement field adds the electrons' response to the film's field, by PBEsol's optical permittivity. A layer's offset is null where it lacks a fifth or more of the bulk's anions. A contact is a pair within 1.2 times the sum of its covalent radii, and isn't a bond where anions lie between two metals.", "known_errors": "These ideal interfaces miss our marks against measured ones, which are rough, oxidised and full of defects. Our 52 barriers with HSE06's edges are a mean of 0.6 eV (28%) off, counting three that we couldn't calculate as wholly wrong, and their changes between electrodes 0.47 eV (94%), with 71% of signs right. In GaN the Fermi level always came out too near the valence band, by up to 1.2 eV. In our own tests, HSE06 in the whole stack differed from its edges alone by a mean of 0.15 eV, and by up to 0.7 (25%). An electrode twice as thick moved two stacks' barriers by up to 0.07 eV (3%), and Quantum ESPRESSO matched VASP's PBEsol barriers to a mean of 0.01 eV (under 1%). The barriers' changes on switching also miss our mark. Eight are a mean of 0.7 eV (130%) from measured ones, which is worse than guessing no change. SrRuO₃'s screening length on BaTiO₃ is 2.1 and 3.4 times two measured ones. An electrode twice as thick moved two stacks' changes by 0.05 eV (14 and 10%). Faces of nearly the same energy can have very different barriers, and the search can miss a lower one. Between HfO₂, Hf₀.₅Zr₀.₅O₂ and ZrO₂ on one electrode, beyond the usual shift between those films, 30% of the barriers differed by over 0.25 eV (14% of their mean), and the worst by 2.5 eV, which can reverse the change on switching. So such a difference may come from the face that was found, and not from the film or electrode.", "numerical_checks": "The relaxation took 4 DFT points, and left a largest force of 0.021 eV/Å. A single point with spin ended with moments of up to 0.24 µB, on N, and an energy 0.040 eV a cell lower. A finer k-mesh moves PBEsol's barriers by up to 0.012 eV (0.3% of its gap), and the voltage across the film from -1.359 to -1.369 V (by 1%). Spin moves r²SCAN+rVV10's barriers by up to 0.130 eV (2.5% of its gap), and the voltage across the film from -1.518 to -1.415 V (by 7%).", "doubts": ["The electrode is strained by up to 6.4%.", "Some of these results are doubtful; see the notes after them."], "the_film's_bulk": {"lattice": "stress-free", "atoms_in_its_cell": 28, "that_cell's_r²SCAN+rVV10_edges_A": [8.015, 8.035, 4.827], "angles_deg": [90.0, 90.0, 120.0], "gaps_eV": {"r²SCAN+rVV10": 5.15, "PBEsol": 4.47, "LDA": 4.57, "RPBE": 4.58, "TASK": 6.17, "HSE06": 5.92}, "the_polar_phase's_r²SCAN+rVV10_polarisation_across_the_film_uC_per_cm2": 138.1, "its_PBEsol_optical_permittivity": 4.79}, "the_electrodes": {"crystal": "NiAs-type MoN", "face": "N-ended MoN(0001)", "r²SCAN+rVV10_bulk_a_b_c_A": [2.852, 2.852, 5.681], "principal_strains_to_fit_the_film_percent": [-6.1, -6.4], "atomic_planes": 7, "atoms_in_its_first_plane": {"N": 9}}, "on_switching": {"about": "The downward state is the upward one inverted. Each polarity has its own lowest interfaces, so these include any change in their bonding or registry, which a real electrode may not follow. The effective screening length is ε₀ times the barrier's change over the displacement field's, and is negative where that bonding outweighs the imperfect screening.", "either_electrode": {"electron_barrier_with_the_polarisation_pointing_away_less_towards_it_eV": {"r²SCAN+rVV10": 1.52, "PBEsol": 1.36, "LDA": 1.37, "RPBE": 1.39, "TASK": 1.58, "the_methods_agree_in_sign": "yes", "PBEsol_on_a_finer_k-mesh": 1.37, "r²SCAN+rVV10_with_spin": 1.42}, "r²SCAN+rVV10_effective_screening_length_A": 0.052}}, "polarised_upwards": {"outcome": "It stays polar, with 97% of the bulk's polarisation across its middle.", "between_the_outermost_cation_planes_A": 17.11, "barriers_at_the_bottom_and_top_eV": {"HSE06's edges on r²SCAN+rVV10's line-up": {"for_electrons": [4.54, 3.02], "for_holes": [1.2, 2.72]}, "r²SCAN+rVV10": {"for_electrons": [4.42, 2.91], "for_holes": [0.55, 2.07]}, "PBEsol": {"for_electrons": [3.8, 2.44], "for_holes": [0.49, 1.85]}, "LDA": {"for_electrons": [3.92, 2.55], "for_holes": [0.48, 1.84]}, "RPBE": {"for_electrons": [3.89, 2.5], "for_holes": [0.51, 1.9]}, "TASK": {"for_electrons": [5.37, 3.79], "for_holes": [0.62, 2.2]}, "PBEsol_on_a_finer_k-mesh": {"for_electrons": [3.8, 2.43], "for_holes": [0.49, 1.86]}, "r²SCAN+rVV10_with_spin": {"for_electrons": [4.29, 2.88], "for_holes": [0.68, 2.09]}}, "upward_field_in_the_film_MV_per_cm": {"r²SCAN+rVV10": -8.9, "PBEsol": -7.9, "LDA": -8.0, "RPBE": -8.1, "TASK": -9.3}, "r²SCAN+rVV10_in_the_middle": {"upward_polarisation_of_its_structure_at_no_field_uC_per_cm2": 133.7, "upward_displacement_field_uC_per_cm2": 129.9, "strain_across_the_film_percent": -0.2}, "r²SCAN+rVV10_cation_planes_from_the_bottom": {"height_A": [0.0, 2.39, 4.81, 7.22, 9.63, 12.04, 14.46, 17.11], "cations'_offset_above_their_layer's_anions_A": [0.4, 0.51, 0.53, 0.53, 0.53, 0.54, 0.53, 0.56], "that_offset_in_the_bulk_A": [0.56, 0.56, 0.56, 0.56, 0.56, 0.56, 0.56, 0.56], "states_at_the_Fermi_level_per_eV_and_cation": [0.005, 0.011, 0.00082, 0.0001, 2.3e-05, 1.8e-05, 0.0001, 0.00075], "cations'_mean_Bader_charge_e": [2.38, 2.37, 2.36, 2.36, 2.36, 2.36, 2.37, 2.38]}, "r²SCAN+rVV10_interfaces": {"bottom": {"outermost_cations_to_the_electrode's_first_plane_A": 2.03, "that_plane's_buckling_A": 0.21, "outermost_non-metals'_heights_beyond_those_cations_A": {"N": [-0.11, -0.04, 0.54, 0.58, 0.58, 0.61, 0.63]}, "contacts_from_the_film_to_the_electrode": [{"pair": "N–N", "per_nm2": 9.0, "shortest_and_mean_A": [1.41, 1.43]}, {"pair": "Al–N", "per_nm2": 5.4, "shortest_and_mean_A": [1.94, 1.97]}], "Bader_charge_of_the_electrode's_nearer_half_e_per_nm2": -3.17, "outermost_non-metals'_mean_Bader_charges_e": {"N": -1.66}, "search": "PET-MAD relaxed 192 structures, and DFT tried 2. In J/m² over the chosen one they had 0.00, 0.26 in r²SCAN+rVV10, roughly, and 0.00, 0.07 on PET-MAD."}, "top": {"outermost_cations_to_the_electrode's_first_plane_A": 1.73, "that_plane's_buckling_A": 0.11, "outermost_non-metals'_heights_beyond_those_cations_A": {"N": [-0.74, -0.74, -0.72, -0.68, -0.67, -0.65, 0.26]}, "contacts_from_the_film_to_the_electrode": [{"pair": "N–N", "per_nm2": 1.8, "shortest_and_mean_A": [1.45, 1.45]}, {"pair": "Al–N", "per_nm2": 17.9, "shortest_and_mean_A": [1.85, 2.04]}, {"pair": "Al–Mo", "per_nm2": 7.2, "shortest_and_mean_A": [2.85, 3.06]}], "Bader_charge_of_the_electrode's_nearer_half_e_per_nm2": -8.44, "outermost_non-metals'_mean_Bader_charges_e": {"N": -2.22}, "search": "PET-MAD relaxed 192 structures, and DFT tried 4. In J/m² over the chosen one they had 0.00, 0.24, 0.25, 0.36 in r²SCAN+rVV10, roughly, and 0.00, 0.09, 0.13, 0.21 on PET-MAD."}}, "r²SCAN+rVV10_structure": {"formula": "N92B8Al48Mo27", "cell_A": [[8.015, 0.0, 0.0], [-4.021, 6.956, 0.0], [1.951, -0.78, 29.453]], "only_these_atoms_are_printed": "those from 0.7 Å inside the outermost cations' planes to 3.7 Å outside", "atoms_x_y_z_A": "Mo 5.20 0.05 -3.44; Mo 3.85 2.39 -3.40; Mo 1.15 2.35 -3.37; Mo 2.51 4.68 -3.36; Mo 2.54 0.08 -3.35; Mo 7.84 0.06 -3.34; Mo 6.50 2.38 -3.34; Mo 5.19 4.74 -3.33; Mo -0.16 4.69 -3.32; N 2.47 6.22 -2.13; N 5.17 1.58 -2.11; N 2.53 1.64 -2.11; N 3.87 3.93 -2.07; N -0.05 6.25 -2.00; N 1.17 3.81 -1.99; N -1.54 3.99 -1.98; N -2.79 6.44 -1.93; N -0.32 1.50 -1.92; N 0.30 6.33 -0.63; N 1.20 3.52 -0.61; N -1.71 4.13 -0.58; N -2.61 6.91 -0.58; N -0.72 1.25 -0.54; Al 5.22 1.08 -0.23; Al 2.25 1.83 -0.20; Al 4.39 4.00 -0.11; N 3.43 5.58 0.04; Al 1.70 5.19 0.06; N 3.94 2.29 0.11; Al -0.46 2.96 0.13; Al -1.31 5.86 0.16; B -3.95 6.90 0.20; N 5.20 0.97 16.43; N -0.61 3.03 16.44; N 1.69 5.01 16.46; B 1.83 0.34 16.76; Al -1.83 4.38 17.01; Al 3.98 2.25 17.01; Al 3.39 5.24 17.15; Al 1.09 3.32 17.24; Al 6.81 1.42 17.29; Al 0.52 6.32 17.34; N 0.34 0.06 17.38; N 0.43 4.68 18.80; N 0.47 0.06 18.82; N 3.19 0.07 18.82; N 5.85 0.04 18.83; N -2.20 4.67 18.84; N 4.45 2.38 18.84; N 1.75 2.44 18.86; N 3.14 4.71 18.90; N -0.89 2.32 18.91; Mo -2.20 6.24 20.13; Mo 3.12 1.61 20.16; Mo -0.88 3.91 20.17; Mo 4.47 3.92 20.18; Mo 0.46 6.24 20.18; Mo 3.14 6.24 20.20; Mo 5.78 1.59 20.20; Mo 0.46 1.60 20.20; Mo 1.79 3.94 20.20"}}, "notes_on_the_results": {"doubts": ["In this stack, the bottom electrode's plane 1, counted from the film, slid over the next by 1.5 Å, out of its crystal's stacking.", "In this stack, the top electrode's plane 1, counted from the film, slid over the next by 1.5 Å, out of its crystal's stacking.", "In this stack, spin moves r²SCAN+rVV10's barriers by up to 0.130 eV (2.5% of its gap), and the voltage across the film from -1.518 to -1.415 V (by 7%)."]}, "run_times": ["r²SCAN+rVV10 relaxation of the film's bulk crystal in VASP (28 atoms): 6,604 s on 32 vCPUs (AMD EPYC).", "r²SCAN+rVV10, PBEsol, LDA, RPBE, TASK band edges of the film's bulk crystal in VASP (28 atoms): 261 s on 32 vCPUs (Intel Xeon).", "HSE06 band edges of the film's bulk crystal in VASP (28 atoms): 4,354 s on 32 vCPUs (AMD EPYC).", "r²SCAN+rVV10 Berry phases and PBEsol optical permittivity of the film's bulk crystal in VASP (28 atoms): 1,156 s on 32 vCPUs (AMD EPYC).", "r²SCAN+rVV10 relaxation of an electrode's bulk crystal in VASP (4 atoms): 337 s on 16 vCPUs (Intel Xeon).", "search for an interface's structure with the learned potential PET-MAD, 2 runs (119 atoms): 624 to 625 s each on 32 vCPUs (AMD EPYC).", "first relaxation of a capacitor with the learned potential PET-MAD, 6 runs (147 to 175 atoms): 20 to 32 s each on 8 vCPUs (AMD EPYC).", "r²SCAN+rVV10 relaxation of a capacitor in VASP, with steps from PET-MAD, 6 runs (147 to 175 atoms): 1,408 to 2,065 s each on 32 vCPUs (AMD EPYC, Intel Xeon).", "r²SCAN+rVV10 single point of a capacitor in VASP, with Bader charges by critic2 (175 atoms): 891 s on 32 vCPUs (AMD EPYC).", "PBEsol, LDA, RPBE single points of a capacitor in VASP (175 atoms): 916 s on 32 vCPUs (Intel Xeon).", "PBEsol single point of a capacitor in VASP (175 atoms): 547 s on 32 vCPUs (Intel Xeon).", "r²SCAN+rVV10 single point of a capacitor with spin in VASP (175 atoms): 1,431 s on 32 vCPUs (Intel Xeon).", "TASK single point of a capacitor in VASP (175 atoms): 624 s on 32 vCPUs (Intel Xeon).", "r²SCAN+rVV10 band edges and Berry phase of a crystal that repeats the film's middle in VASP (28 atoms): 197 s on 32 vCPUs (Intel Xeon)."]}